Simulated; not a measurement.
{"formula": "La2Pd4ZnAs3", "space_group": "P-4m2", "property": "Bader charges", "method": {"name": "r²SCAN, with Bader's analysis of the density", "program": "our DFT code", "known_error": "In our tests on over 100 crystals, our DFT code's and VASP's mean charges of an element differed by 0.01 e in the median, and by about 0.3 e at most, in perchlorates, where our DFT code's match a calculation with all the electrons."}, "notes": ["Sites are numbered by element in the order of the structure's list, and are given only where an element's atoms differ by 0.05 e or more.", "A Bader charge is not an oxidation state: in a salt it's usually smaller, and in an alloy it also counts how the atoms share the space.", "Our own script averages the atoms' charges, and gives any maximum of the density on a bond between two like atoms of a non-metal or metalloid to those atoms.", "Electrons between the atoms, as in an electride, count as an atom's unless the density has a maximum there."], "values": {"mean_charges_e": {"La": 1.63, "Pd": -0.52, "Zn": 0.26, "As": -0.48}, "charges_of_unlike_sites_e": {"Pd1": -0.38, "Pd2": -0.36, "Pd3": -0.67, "As1": -0.41, "As2": -0.52}, "mean_basin_volumes_Å3": {"La": 21.7, "Pd": 19.2, "Zn": 14.4, "As": 19.8}}, "structure": {"cell": {"a": 4.354, "c": 10.235}, "sites": [["La", "2g", 0, 0.5, 0.2426], ["Pd", "1a", 0, 0, 0], ["Pd", "1b", 0.5, 0.5, 0], ["Pd", "2g", 0, 0.5, 0.6227], ["Zn", "1c", 0.5, 0.5, 0.5], ["As", "1d", 0, 0, 0.5], ["As", "2g", 0, 0.5, 0.8639]], "relaxed_in": "r²SCAN", "starting_structure": "a calculated one from the Alexandria database"}, "ground_state": {"method": "r²SCAN", "program": "our DFT code", "energy_above_hull_meV_per_atom": 65, "magnetic_order": "none"}, "run_times": {"this_property": ["Our DFT code, r²SCAN single point with Bader charges (10 atoms, 432 k-points): 41 s on 4 vCPUs (AMD EPYC)."]}}